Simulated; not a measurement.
{"title": "On fluorinated β-Ga₂O₃(010), with 11.6 F per nm², one Ga atom takes 1 CO", "sort": "ligand addition", "process": "A model of a step in thermal atomic layer etching. Materials and reagents are varied systematically, so this pair needn't be a known or workable etch.", "surface": "fluorinated β-Ga₂O₃(010), with 11.6 F per nm². The reacting atom is one of the top Ga atoms, chosen for its bonds to F. It starts with 3 F and 2 O as neighbours, of which no F is terminal.", "notation": "Each energy is that of its equation's right side less the left, so it's negative where energy is released. What isn't in square brackets is a gas.", "series": [{"series": "On fluorides and fluorinated surfaces, a metal atom takes 1 CO", "what_changes": "the surface", "here": "fluorinated β-Ga₂O₃(010), with 11.6 F per nm²"}, {"series": "On fluorinated β-Ga₂O₃(010), with 11.6 F per nm², one Ga atom takes 1 of a neutral base", "what_changes": "the ligand", "here": "CO"}, {"series": "On fluorinated β-Ga₂O₃(010), with 11.6 F per nm², one Ga atom takes one CO after another", "what_changes": "their number", "here": 1}], "method": {"slab": "The slab was cut from the bulk crystal, with 6 planes, of which the lowest 2 are held. Some of the top layer's O were each exchanged for two F, at places that were sought with the learned potential PET-MAD and ranked in r²SCAN+rVV10. Its back has the same ending, which is held too. For this record DFT relaxed all but the 48 held atoms of the slab's 136 (Ga₄₈O₅₆F₃₂), in a periodic cell of 11.59 by 12.21 Å at 104° (1.37 nm²) that is 30 Å high.", "dft": "Plane-wave PAW DFT in our DFT code, with a cutoff of 570 eV (around which the plane waves fade out), the Γ point alone, Gaussian smearing of 0.02 eV and a dipole correction. Each gas is one molecule in a box, at the same cutoff. Structures were converged on r²SCAN+rVV10's own forces, to 0.03 eV/Å unless a doubt says otherwise, by our optimiser, in which a learned potential only chooses the next point. Each energy is then a single point with a search for lower electronic states, magnetic ones included. The values in HSE06-D3(BJ), rev-vdW-DF2, RPBE and ωB97M-V are such single points on r²SCAN+rVV10's structures, and not those methods' own minima or saddles. RPBE has no dispersion term, so can put a state that dispersion binds, as it does a large adsorbed molecule, far too high.", "search": "Each changed surface was searched with the potential PET-MAD-S 1.6, learned from r²SCAN without spin, with D3(BJ) added, in 144 to 624 relaxations from random starts, short hot dynamics, ligands placed anew and hops of anions. Only forms in which every ligand is whole and bonded to the reacting atom, and no other metal atom has moved by over 1.6 Å, were counted. Those counts include a deeper search, from new starts and with more moves of anions, for the surface without its Ga atom and 3 F. The vacancy was also searched without the limit on moves. Molecules' shapes and spins were searched with the learned potential OrbMol-v2. DFT relaxed the lowest one or few of each, and its own lowest is given. A lower form may exist."}, "known_errors": ["This sort of step hasn't been checked against measurements on surfaces.", "A search with twice the effort and another seed led DFT to a form of one of the changed surfaces over 0.1 eV lower in 11 of 46 repeated cases (by up to 1.33 eV). Those repeats were made without any deeper search. On halides, slabs with 1.5 to 2.1 times the atoms changed 12 cases' energies by 0.076 eV on average (2.1% of their mean size), and by at most 0.22. VASP, on the same structures and where it found the same total moments, changed 26 cases' energies by 0.035 eV on average (1.3% of their mean size), and by at most 0.18. A finer k-mesh changed 24 cases' energies by 0.007 eV on average (0.2% of their mean size), and by at most 0.08.", "With two or more ligands on the atom, one search alone can miss a far lower form. ", "Molecules and crystals passed our check of the changes between like cases, against measured or tabulated enthalpies, which include the vibrations that these energies lack. r²SCAN+rVV10's mean errors, with their shares of the enthalpies' mean size, were 0.17 eV (5%) for 19 sublimations of halides, 0.10 eV (9%) for 13 gaseous dimers and adducts, 0.31 eV (33%) for 9 gas reactions that each exchange two to four F for Cl (half of it from InF₃ alone) and 0.33 eV (35%) for 4 reactions that form gaseous acetylacetonates. In the first two groups its values mostly lie above the enthalpies. On r²SCAN+rVV10's structures the four shares were 4, 8, 50 and 52% in HSE06-D3(BJ); 11, 10, 39 and 46% in rev-vdW-DF2; 43, 42, 41 and 53% in RPBE; 4, 5, 35 and 24% in ωB97M-V.", "Energies are electronic ones, extrapolated to no smearing, with no zero-point, thermal or entropy terms and no spin–orbit coupling. They hold for this slab and coverage, and the slab's size wasn't varied for this case.", "These are differences between minima. No barrier was calculated, nor any decomposition of the ligands, and each gas is the one written molecule, though some would condense or form larger ones."], "values": [{"quantity": "energy to take up the last ligand", "definition": "[the starting surface] + CO → [the surface with 1 CO on its Ga atom]", "eV": {"r²SCAN+rVV10": -0.84, "HSE06-D3(BJ)": -0.75, "rev-vdW-DF2": -0.69, "RPBE": -0.3, "ωB97M-V": -0.71}, "agreement": "The 4 methods with dispersion agree on the sign, and span 0.15 eV, or 18% of r²SCAN+rVV10's value. RPBE, without dispersion, has the same sign as r²SCAN+rVV10."}, {"quantity": "energy for the atom to leave with its ligands", "definition": "[the surface with 1 CO on its Ga atom] → [the surface without its Ga atom and 3 F] + GaF₃(CO)", "eV": {"r²SCAN+rVV10": 5.2, "HSE06-D3(BJ)": 4.55, "rev-vdW-DF2": 4.18, "RPBE": 2.17, "ωB97M-V": 5.1}, "agreement": "The 4 methods with dispersion agree on the sign, and span 1.02 eV, or 20% of r²SCAN+rVV10's value. RPBE, without dispersion, has the same sign as r²SCAN+rVV10."}, {"quantity": "energy for the atom to leave as its plain halide", "definition": "[the starting surface] → [the surface without its Ga atom and 3 F] + GaF₃", "eV": {"r²SCAN+rVV10": 4.97, "HSE06-D3(BJ)": 4.35, "rev-vdW-DF2": 3.98, "RPBE": 2.21, "ωB97M-V": 4.9}, "agreement": "The 4 methods with dispersion agree on the sign, and span 0.99 eV, or 20% of r²SCAN+rVV10's value. RPBE, without dispersion, has the same sign as r²SCAN+rVV10."}, {"quantity": "energy of the whole removal from this site", "definition": "[the starting surface] + CO → [the surface without its Ga atom and 3 F] + GaF₃(CO)", "eV": {"r²SCAN+rVV10": 4.36, "HSE06-D3(BJ)": 3.8, "rev-vdW-DF2": 3.49, "RPBE": 1.87, "ωB97M-V": 4.4}, "agreement": "The 4 methods with dispersion agree on the sign, and span 0.91 eV, or 21% of r²SCAN+rVV10's value. RPBE, without dispersion, has the same sign as r²SCAN+rVV10."}, {"quantity": "energy of the vacancy's healing", "definition": "[the surface without its Ga atom and 3 F] → [the surface without its Ga atom and 3 F, with its other metal atoms free to change sites]", "eV": {"r²SCAN+rVV10": -1.22, "HSE06-D3(BJ)": -1.05, "rev-vdW-DF2": -0.94, "RPBE": -0.64, "ωB97M-V": -1.12}, "agreement": "The 4 methods with dispersion agree on the sign, and span 0.28 eV, or 23% of r²SCAN+rVV10's value. RPBE, without dispersion, has the same sign as r²SCAN+rVV10."}], "notes": ["The energies of leaving and removal are to the vacancy at the atom's own site. Adding the energy of healing gives them once its neighbours have moved."], "states": {"about": "All of these are r²SCAN+rVV10's, unless a key names another method. An atom's number is its place in the cell, and a bonded neighbour is any atom within about 1.3 times the sum of the covalent radii. A slab's gap and edges are those of the whole thin slab at its k-points, surface states and underside included, so they aren't the material's own. Where a molecule has no bound empty level, its LUMO is a state of its box. The dipole is the whole cell's, and is positive where its positive end is on top. Numbers differ from state to state. Positions are those of the reacting atom, its ligands and their bonded neighbours, or of the atoms around a vacancy, with the vacuum along +z.", "each": [{"state": "the starting surface", "formula": "Ga₄₈O₅₆F₃₂", "bonded_neighbours_Å": {"Ga125": "O102 1.85, O116 1.87, F109 1.93, F131 1.94, F129 1.98"}, "bonds_that_tie_it_to_the_surface_Å": {"Ga125": [1.85, 1.87, 1.93, 1.94, 1.98]}, "bader_charges_e": {"Ga125": 2.11}, "gap_eV": {"r²SCAN+rVV10": 3.34, "HSE06-D3(BJ)": 4.58}, "band_edges_from_the_vacuum_eV": {"r²SCAN+rVV10": {"highest_filled": -8.92, "lowest_empty": -5.59}, "HSE06-D3(BJ)": {"highest_filled": -9.83, "lowest_empty": -5.24}}, "dipole_e_Å": 0.0, "positions_Å": "O102 4.33 -0.01 13.62; F109 5.69 2.14 14.81; O116 2.88 2.11 14.84; Ga125 4.26 0.91 15.23; F129 5.79 0.00 16.08; F131 2.89 0.00 16.27"}, {"state": "the surface with 1 CO on its Ga atom", "formula": "Ga₄₈CO₅₇F₃₂", "bonded_neighbours_Å": {"Ga125": "O116 1.88, O102 1.88, F109 1.96, F131 1.98, F129 2.17, C137 2.16"}, "bonds_that_tie_it_to_the_surface_Å": {"Ga125": [1.88, 1.88, 1.96, 1.98, 2.17]}, "ligands'_bonds_to_metal_atoms_Å": ["CO: C137–Ga125 2.16"], "rise_from_its_starting_place_Å": 0.1, "bader_charges_e": {"Ga125": 2.07, "C137": 1.23, "sum over the ligands": 0.12}, "gap_eV": {"r²SCAN+rVV10": 3.39, "HSE06-D3(BJ)": 4.64}, "band_edges_from_the_vacuum_eV": {"r²SCAN+rVV10": {"highest_filled": -8.53, "lowest_empty": -5.14}, "HSE06-D3(BJ)": {"highest_filled": -9.44, "lowest_empty": -4.8}}, "dipole_e_Å": 0.29, "positions_Å": "O102 4.34 0.03 13.72; F109 5.73 2.14 14.80; O116 2.82 2.13 14.85; Ga125 4.23 0.99 15.33; F129 5.95 -0.07 16.12; F131 2.81 -0.02 16.28; C137 4.58 1.82 17.30; O138 4.84 2.12 18.34"}, {"state": "CO", "formula": "CO", "bader_charges_e": {"C1": 1.21}}, {"state": "the surface without its Ga atom and 3 F", "formula": "Ga₄₇O₅₆F₂₉", "other_starts_relaxed_by_dft_lie_higher_by_eV": [0.31], "bonded_neighbours_Å": {"Ga125": "F129 1.74, O103 1.90, O102 1.94, O115 1.96, O113 2.07", "O115": "Ga117 1.78, Ga99 1.89, Ga125 1.96", "O102": "Ga81 1.84, Ga98 1.87, Ga125 1.94", "Ga117": "F131 1.72, F110 1.94, O115 1.78, O90 1.88", "F129": "Ga125 1.74", "F127": "Ga124 1.72", "Ga97": "O112 1.91, O101 1.92, O85 1.93, O105 2.07, O73 2.13, F110 1.94", "Ga124": "F127 1.72, F109 1.87, O114 1.83, O101 1.87"}, "gap_eV": {"r²SCAN+rVV10": 3.19, "HSE06-D3(BJ)": 4.46}, "dipole_e_Å": -0.48, "positions_Å": "Ga97 4.27 13.74 13.60; O102 1.35 11.76 13.66; O115 -0.17 13.72 14.86; Ga117 1.11 14.94 15.05; Ga124 4.48 10.82 15.21; Ga125 -0.06 11.77 14.98; F127 4.19 11.77 16.62; F129 -0.16 11.69 16.72"}, {"state": "GaF₃(CO)", "formula": "GaCOF₃", "bonded_neighbours_Å": {"Ga1": "F2 1.73, F3 1.73, F4 1.73, C5 2.25"}, "bader_charges_e": {"Ga1": 2.06, "F2": -0.72, "F3": -0.72, "F4": -0.72, "C5": 1.22}, "homo_lumo_gap_eV": {"r²SCAN+rVV10": 5.73, "HSE06-D3(BJ)": 7.49}, "positions_Å": "Ga1 8.24 8.02 9.11; F2 6.57 7.79 9.51; F3 9.43 7.00 9.86; F4 8.75 9.56 8.50; C5 8.20 6.96 7.13; O6 8.17 6.43 6.15"}, {"state": "GaF₃", "formula": "GaF₃", "bonded_neighbours_Å": {"Ga1": "F4 1.72, F2 1.72, F3 1.72"}, "bader_charges_e": {"Ga1": 2.07, "F4": -0.69}}, {"state": "the surface without its Ga atom and 3 F, with its other metal atoms free to change sites", "formula": "Ga₄₇O₅₆F₂₉", "other_starts_relaxed_by_dft_lie_higher_by_eV": [0.27, 0.5], "bonded_neighbours_Å": {"Ga124": "O112 1.88, O114 1.89, O102 1.91, O103 1.95, F127 1.94", "O114": "Ga116 1.81, Ga124 1.89, Ga99 1.94", "O102": "Ga81 1.82, Ga98 1.89, Ga124 1.91", "Ga116": "F130 1.72, F126 1.92, O114 1.81, O90 1.85", "F127": "Ga125 1.87, Ga124 1.94", "Ga97": "O85 1.89, O111 1.89, O101 1.93, O105 2.02, O73 2.20, F126 1.94", "Ga98": "O86 1.87, O112 1.88, O102 1.89, O107 1.96, O74 1.98", "Ga125": "F128 1.86, F127 1.87, F110 1.90, F109 1.90, O103 2.02, O104 2.03"}, "gap_eV": {"r²SCAN+rVV10": 3.37, "HSE06-D3(BJ)": 4.61}, "dipole_e_Å": -0.31}]}, "run_times": ["r²SCAN+rVV10 relaxation in our DFT code, with the learned potential PET-MAD choosing the steps, 8 runs (132 to 138 atoms): 33 to 250 s each on 16 vCPUs (AMD EPYC, Intel Xeon).", "r²SCAN+rVV10 single point in our DFT code, with a search for lower electronic states, 8 runs (132 to 138 atoms): 56 to 125 s each on 16 vCPUs (AMD EPYC).", "search for low forms with the learned potential PET-MAD and D3(BJ), 3 runs (132 to 138 atoms): 1,793 to 3,575 s each on 16 vCPUs (AMD EPYC, Intel Xeon).", "search for low forms with the learned potential PET-MAD and D3(BJ), 3 runs (132 to 136 atoms): 1,759 to 1,982 s each on 32 vCPUs (AMD EPYC, Intel Xeon).", "rev-vdW-DF2 single point in our DFT code, with a search for lower electronic states, 4 runs (132 to 138 atoms): 44 to 87 s each on 16 vCPUs (AMD EPYC, Intel Xeon).", "RPBE single point in our DFT code, with a search for lower electronic states, 4 runs (132 to 138 atoms): 32 to 59 s each on 16 vCPUs (AMD EPYC).", "HSE06-D3(BJ) single point in our DFT code, with a search for lower electronic states, 3 runs (132 to 136 atoms): 14 to 20 s each on one H200.", "ωB97M-V single point in our DFT code, with a search for lower electronic states, 3 runs (132 to 136 atoms): 28 to 46 s each on one H200.", "HSE06-D3(BJ) single point in our DFT code, with a search for lower electronic states (138 atoms): 354 s on 16 vCPUs (AMD EPYC).", "ωB97M-V single point in our DFT code, with a search for lower electronic states (138 atoms): 1,211 s on 16 vCPUs (Intel Xeon).", "search for a molecule's low forms with the learned potential OrbMol-v2, 3 runs (3 to 6 atoms): 7 to 16 s each on 8 vCPUs (AMD EPYC, Intel Xeon).", "r²SCAN+rVV10 relaxation of a molecule in our DFT code, with the learned potential OrbMol-v2 choosing the steps, 3 runs (2 to 6 atoms): 11 to 84 s each on 16 vCPUs (AMD EPYC, Intel Xeon).", "r²SCAN+rVV10 single point of a molecule in our DFT code, with a search for lower electronic states, 3 runs (2 to 6 atoms): 29 to 188 s each on 8 vCPUs (AMD EPYC, Intel Xeon).", "rev-vdW-DF2 single point of a molecule in our DFT code, with a search for lower electronic states, 3 runs (2 to 6 atoms): 18 to 65 s each on 8 vCPUs (AMD EPYC, Intel Xeon).", "RPBE single point of a molecule in our DFT code, with a search for lower electronic states, 3 runs (2 to 6 atoms): 10 to 40 s each on 8 vCPUs (AMD EPYC, Intel Xeon).", "HSE06-D3(BJ) single point of a molecule in our DFT code, with a search for lower electronic states, 2 runs (2 to 4 atoms): 18 to 23 s each on 8 vCPUs (AMD EPYC).", "ωB97M-V single point of a molecule in our DFT code, with a search for lower electronic states, 2 runs (2 to 4 atoms): 61 to 92 s each on 8 vCPUs (AMD EPYC).", "HSE06-D3(BJ) single point of a molecule in our DFT code, with a search for lower electronic states (6 atoms): 27 s on 16 vCPUs (Intel Xeon).", "ωB97M-V single point of a molecule in our DFT code, with a search for lower electronic states (6 atoms): 91 s on 16 vCPUs (Intel Xeon)."]}